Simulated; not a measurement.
{"formula": "Rh2TaIn", "space_group": "I4/mmm", "property": "optical response and colour of a metal", "method": {"name": "r²SCAN", "program": "dft", "known_error": "In our tests on 21 metals, its reflectance near 633 nm missed the measured one by 4 percentage points in the median, but by 19 to 28 in copper, TiN and AuAl₂, and in an earlier test by 38 in VN."}, "notes": ["The spectrum is that of independent particles, without local fields or spin–orbit coupling. The free electrons' damping isn't calculated, but taken as 0.1 eV. The transitions between bands are smeared by 0.1 eV, and their lifetimes, which would smooth peaks and dips, are left out.", "A reflectance is a flat surface's at normal incidence, and the colour is that of its mirror reflection in daylight. They and ε are means over polarisations. The film is free-standing and has that mean ε, and the sunlight is AM1.5G. The sphere is far smaller than the wavelength, and a value for a range is a mean over photon energy. The dip is the lowest clear local minimum from 390 to 750 nm, and its place is only rough.", "The lowest plasmon is taken as the first energy at which ε₁ rises through zero with an ε₂ under 2, or under 5 if that zero is sharp. The strongest peak of energy loss can lie far higher. Over 8 eV ε₁ often grazes zero, so the plasmon can be many eV wide, and another zero could have counted. Its energy hasn't been tested against measurement."], "structure": {"cell": {"a": 4.162, "c": 7.373}, "sites": [["Rh", "4d", 0, 0.5, 0.25], ["Ta", "2a", 0, 0, 0], ["In", "2b", 0, 0, 0.5]], "relaxed_in": "r²SCAN", "starting_structure": "a calculated one from the Alexandria database"}, "values": {"unscreened_plasma_energy_of_free_electrons_eV": 3.0, "least_unscreened_plasma_energy_over_polarisations_eV": 2.17, "polarisation_of_plasmon_and_onset": "along c", "lowest_plasmon_eV": 15.35, "interband_onset_eV": null, "reflectance_percent": {"450 nm": 56, "550 nm": 54, "633 nm": 48, "650 nm": 48}, "permittivity_at_633_nm": {"ε1": 17, "ε2": 20}, "dip_in_reflectance": {"wavelength_nm": 660, "reflectance_percent": 48}, "interband_ε2": {"0.5 eV": 39, "0.75 eV": 27, "1 eV": 21, "1.25 eV": 21, "1.5 eV": 20, "2 eV": 20, "3 eV": 19, "5 eV": 11}, "colour_CIELAB": {"L*": 78, "a*": -3, "b*": -2, "C*": 3}, "sunlight_absorbed_by_an_opaque_piece_percent": 48, "daylight_through_a_10_nm_film_percent": 17, "width_of_hyperbolic_range_eV": 0.0, "absorption_of_a_small_sphere_in_water_um2_per_um3": {"400 to 700 nm": 8.7, "700 to 1350 nm": 4.2}, "mean_interband_ε2_from_800_to_2500_nm": 24}, "ground_state": {"method": "r²SCAN", "program": "dft", "energy_above_hull_meV_per_atom": 0, "magnetic_order": "none"}, "notes_on_the_results": {"notes": ["The free electrons' plasma energy is 3.00 eV (2.2 across c and 4.2 along c). The plasmon is given for light polarised along c, where the crystal conducts best. That polarisation's ε₁ first rises through zero at 1.01 eV, but with an ε₂ of 20 that is too damped to count as a plasmon. The lowest zero that is sharp, or has little loss, is the plasmon at 15.35 eV.", "Up to 8 eV, the mean ε₂ of the transitions between bands has a local peak of 27 at 2.6 eV. For light polarised along c, the ε₂ of the transitions between bands is already over 1 at 0.3 eV, the lowest energy that is looked at, so no onset is given. A clear window, in which it stays under 1 just above the plasmon, is looked for only where the plasmon lies under 5 eV.", "At 633 nm, depending on the polarisation, it reflects 51% across c and 44% along c, a contrast of 7 points.", "The absorption of a small sphere of it in water has no strong, clear peak between 0.5 and 5 eV, but rises to 47 μm² per μm³ by 5 eV. The sphere's plasmon needs ε₁ near −3.5 and a small ε₂.", "From 0.3 eV, the lowest energy that is looked at, to 1.01 eV, ε₁ is negative for one polarisation and positive for another, and that is the widest of several such stretches. But to count as hyperbolic it has to be larger in size than ε₂ in both, and no such range is 0.05 eV wide. Within that stretch it comes nearest at 0.79 eV, where ε is 17 + 27i across c and −18 + 28i along c."]}, "run_times": {"this_property": ["r²SCAN single point with independent-particle optics (4 atoms, 972 k-points, 486-point k-mesh for the optics, 66 bands, k·p interpolation between the k-points): 22 s on 4 vCPUs (AMD EPYC)."]}}